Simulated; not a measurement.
{"formula": "K2TiF6", "space_group": "Fm-3m", "property": "effective masses", "method": {"name": "r²SCAN without spin–orbit coupling or phonons, as the bare bands' conductivity masses, averaged over each edge's carriers at 300 K", "program": "Our DFT code and BoltzTraP2 26.3.1"}, "notes": ["The distance to the next band is the least at one k-point, among the states within 0.1 eV of the edge.", "The remaining notes are on the crystal's structure and ground state.", "The gap of a halide in r²SCAN is typically 25 to 35% too narrow, by our tests."], "caution": "Some of these results are doubtful; see the notes after them.", "values": {"electron_mass_mₑ": 23, "electron_density_of_states_mass_mₑ": 38, "effective_density_of_conduction_states_at_300_K_per_cm3": 6e+21, "conduction_bottom_at": "X", "distance_to_the_next_conduction_band_eV": 0.0, "hole_mass_mₑ": 7.0, "hole_density_of_states_mass_mₑ": 21, "effective_density_of_valence_states_at_300_K_per_cm3": 2.4e+21, "valence_top_at": "Γ", "distance_to_the_next_valence_band_eV": 0.0}, "structure": {"cell": {"a": 8.245}, "sites": [["K", "8c", 0.25, 0.25, 0.25], ["Ti", "4a", 0, 0, 0], ["F", "24e", 0.2265, 0, 0]], "relaxed_in": "r²SCAN", "starting_structure": "a calculated one from the Materials Cloud three-dimensional crystals database, as copied in the data set Massive Atomic Diversity"}, "ground_state": {"method": "r²SCAN", "program": "our DFT code", "energy_above_hull_meV_per_atom": 30, "magnetic_order": "none"}, "repeats": [{"of": "a calculation of effective masses", "report": ["Carrier masses, on the structure that our DFT code relaxed, by BoltzTraP2 on VASP's bands in r²SCAN without spin–orbit coupling, whose gap is 5.61 eV. They are averaged over the carriers in all of a band edge's valleys at 300 K, with one relaxation time.", "Electrons, whose edge lies at X: 22.8 mₑ in all directions. Their density-of-states mass, with all bands and valleys, is 37.7 mₑ. At the edge's own wavevector, the next band lies 0.14 eV higher. Among the states within 0.1 eV of the edge, that vertical distance falls to zero.", "Holes, whose edge lies at Γ: 6.96 mₑ in all directions. Their density-of-states mass, with all bands and valleys, is 21.3 mₑ. Three bands meet at the edge, to within 5 meV.", "Each run chooses its own uniform k-mesh, which here has 343 points, so part of any difference from another run may be the mesh's."], "run_times": {"this_calculation": ["BoltzTraP2, band interpolation and Boltzmann transport (9 atoms, 9 bands, 128 irreducible k-points): 9 s on 4 vCPUs (AMD EPYC)."]}}], "notes_on_the_results": {"notes": ["Three bands meet at the valence top, to within 5 meV.", "The remaining notes are on the crystal's structure and ground state.", "The crystal lies 30 meV per atom above another structure of this formula, a measured one (COD 2310962) in space group P-3m1."], "on_the_method": {"known_error": "We have no test on bands as narrow as its electrons' and holes', whose masses depend strongly on the functional, and whose real carriers often hop as small polarons."}}, "run_times": {"this_property": ["Our DFT code, r²SCAN single point with band energies, 4 runs (9 atoms, 4×4×4 k-mesh): from 4 s (bands at 1 k-point) to 12 s (bands at 106 k-points) on 4 vCPUs (AMD EPYC), summing to 28 s.", "Our DFT code, r²SCAN single point with band energies, 2 runs (9 atoms, 4×4×4 k-mesh, bands at 320 k-points): 7 to 11 s each on 16 vCPUs (AMD EPYC).", "BoltzTraP2, band interpolation and Boltzmann transport (9 atoms, 9 bands, 128 irreducible k-points): 9 s on 4 vCPUs (AMD EPYC).", "Together these used 7.3 vCPU-minutes."]}}